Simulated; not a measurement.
{"material": "amorphous Zr₇₂Hf₂₈ oxynitride with 16% N", "family": "amorphous high-κ oxides", "design": {"base": "Zr", "second": "Hf", "second_percent": 28, "third": null, "third_percent": 0, "fourth": null, "fourth_percent": 0, "nitrogen": 16}, "nominal_atomic_percent": {"Hf": 9.82, "N": 10.39, "O": 54.55, "Zr": 25.25}, "method": "One cell of this glass, which learned potentials quenched from the melt and DFT then relaxed. One cell's values scatter about the glass's. Springs kept the hot anions from pairing. So fast a quench leaves more disorder than a real glass has, and the composition may really crystallise or unmix. VASP then calculated the cells in r²SCAN+rVV10 at one k-point, without spin. A cell counts as relaxed if no force is over 0.15 eV/Å. A learned potential proposes how the ions follow a strain or a field, and directions in which it slides are pinned. That can leave one cell's modulus a fifth too high. The moduli are Voigt's averages, an upper bound. Neighbours are counted within 1.32 times the cation's usual distance to its three nearest anions, and their means are over the cations. The mean bond length averages each kind of bond's median. The formation energy is from the elements' crystals and molecules, whose runs had their own cutoff and k-meshes, with no correction. The electrons' responses are plain r²SCAN's. The spectrum is of independent electrons on a finer mesh, with the empty bands raised by HSE06's shift. Tauc's line is fitted where α is 30,000 to 200,000 per cm, and no gap is given where it ends well below the cells' lowest transitions. The index is at 633 nm, from ε∞ in a finite field, with that spectrum's dispersion.", "check_against_measurements": {"summary": "Against measurements on dense films and bulk glasses of oxides and oxynitrides, this method's mean error, and its root-mean-square error in a change, were: density 1% low and 5% (45 cases); Young's modulus 18% low and 21% (29 cases); index 1% high and 3% (34 cases); dielectric constant κ 3% low and 37% (76 cases); Tauc gap 13% low and 23% (31 cases, and 1 with no value). Over amorphous materials of all sorts, they were 1% high and 2% for 50 bond lengths, and 1% high and 13% for 53 coordination numbers. No formation energy or thermal conductivity was compared.", "properties": {"density": {"bar": "met", "least_change_taken_as_resolved": "12%"}, "Young's modulus": {"bar": "missed, with an error in a change of 21% (23% among films), against a bar of 11% and 64% for predicting no change", "least_change_taken_as_resolved": "26%"}, "refractive index": {"bar": "missed, with an error in a change of 4.1% among films, against a bar of 3.5% and 19% for predicting no change", "least_change_taken_as_resolved": "7%"}, "dielectric constant κ": {"bar": "missed, with an error in a change of 37% (45% among films), against a bar of 15% and 90% for predicting no change", "least_change_taken_as_resolved": "57%"}, "Tauc gap": {"bar": "missed, with an error in a change of 23%, against a bar of 9% and 39% for predicting no change", "least_change_taken_as_resolved": "26%"}, "mean bond length": {"bar": "missed, with an error in a change of 2.7% among films, against a bar of 2% and 22% for predicting no change", "least_change_taken_as_resolved": "4%"}, "mean coordination number": {"bar": "missed, with an error in a change of 13% (15% among films), against a bar of 10% and 69% for predicting no change", "least_change_taken_as_resolved": "17%"}}}, "known_limit": "In the comparison with measurements, five of nine films with much La or Zr had a calculated κ of 1.6 to 1.8 times the measured one, though two of LaLuO₃ had a third too little. So a rise in κ that comes from adding either may not be real.", "atoms_in_the_cell": {"Hf": 9, "N": 10, "O": 53, "Zr": 25}, "density_g_per_cm3": 6.344, "youngs_modulus_gpa": 110.854, "mean_coordination": 6.088, "mean_bond_length_angstrom": 2.126, "formation_energy_ev_per_atom": -3.278, "static_dielectric_constant": 21.685, "refractive_index": 2.26, "tauc_gap_ev": 3.906, "bulk_modulus_gpa": 100.161, "shear_modulus_gpa": 42.132, "electronic_dielectric_constant": 4.871, "hse06_gap_between_levels_at_gamma_ev": 3.792, "failures": [], "structure_from_the_learned_potential": {"cubic_cell_side_angstrom": 10.858, "positions_angstrom": {"Hf": [[1.762, 8.682, 0.359], [9.462, 5.847, 1.456], [4.71, 5.667, 6.003], [3.939, 8.285, 3.106], [10.391, 1.973, 8.104], [2.505, 0.843, 1.887], [8.874, 9.791, 10.405], [1.659, 5.94, 3.184], [1.265, 7.44, 5.828]], "N": [[10.267, 8.216, 6.0], [9.345, 8.648, 8.821], [5.701, 3.003, 9.631], [3.298, 5.206, 4.328], [6.825, 8.866, 10.068], [6.433, 0.78, 0.327], [9.468, 4.124, 2.566], [3.081, 9.501, 9.862], [1.575, 4.555, 1.658], [0.55, 5.592, 4.962]], "O": [[5.124, 9.034, 1.268], [3.099, 2.056, 0.284], [0.567, 2.422, 9.994], [10.793, 7.054, 2.326], [10.233, 4.945, 10.853], [6.918, 6.036, 9.885], [6.59, 3.58, 1.963], [3.885, 3.699, 6.64], [1.225, 3.104, 7.574], [6.038, 5.191, 4.663], [7.429, 2.094, 7.415], [3.115, 4.565, 9.384], [9.615, 3.075, 6.449], [0.921, 0.34, 8.36], [10.599, 10.177, 3.622], [8.764, 6.132, 7.663], [4.58, 0.748, 2.017], [0.687, 1.618, 2.172], [1.774, 7.013, 10.032], [6.903, 1.05, 3.392], [5.077, 9.895, 3.862], [4.876, 6.539, 7.861], [10.657, 9.269, 0.531], [4.31, 2.902, 3.004], [2.485, 6.173, 6.922], [2.139, 7.872, 4.105], [6.166, 4.457, 7.392], [7.234, 10.346, 5.664], [8.332, 9.985, 1.625], [3.578, 1.383, 8.342], [4.378, 0.376, 6.106], [5.225, 6.82, 2.447], [1.674, 8.631, 7.544], [4.433, 9.192, 7.718], [2.491, 9.716, 1.962], [9.141, 0.533, 9.249], [7.036, 7.936, 6.656], [0.96, 2.887, 4.857], [8.937, 2.162, 0.608], [8.977, 3.261, 8.961], [4.586, 4.651, 0.789], [8.362, 7.934, 3.794], [2.674, 7.172, 1.682], [6.034, 2.248, 5.398], [2.645, 0.928, 3.873], [6.045, 0.489, 8.559], [4.404, 6.83, 10.298], [8.545, 5.085, 5.335], [1.499, 10.583, 5.886], [4.623, 7.679, 5.119], [9.828, 0.545, 6.506], [8.085, 7.229, 1.169], [9.317, 1.916, 4.107]], "Zr": [[5.003, 4.798, 3.065], [2.033, 4.247, 5.942], [7.647, 7.555, 8.573], [4.732, 1.238, 4.148], [0.616, 0.855, 4.496], [5.541, 9.318, 5.941], [2.72, 10.564, 7.497], [8.623, 7.129, 5.571], [7.488, 1.846, 9.627], [10.519, 9.653, 7.444], [9.692, 8.832, 2.621], [5.087, 2.527, 0.84], [8.166, 2.456, 2.359], [6.138, 7.298, 0.598], [5.206, 10.144, 9.875], [2.407, 2.705, 9.23], [2.745, 5.548, 0.33], [5.271, 5.013, 9.299], [8.209, 4.263, 7.34], [6.394, 10.45, 2.029], [3.24, 7.59, 8.621], [7.976, 1.244, 5.569], [0.036, 3.213, 0.922], [5.326, 2.196, 7.349], [10.052, 3.978, 4.571]]}}, "structure_relaxed_by_dft": {"cubic_cell_side_angstrom": 10.846, "positions_angstrom": {"Hf": [[1.757, 8.684, 0.37], [9.437, 5.834, 1.44], [4.705, 5.667, 5.998], [3.935, 8.274, 3.111], [10.389, 1.991, 8.09], [2.501, 0.852, 1.912], [8.855, 9.805, 10.395], [1.656, 5.935, 3.172], [1.263, 7.45, 5.82]], "N": [[10.25, 8.229, 6.003], [9.329, 8.631, 8.834], [5.682, 2.986, 9.6], [3.312, 5.199, 4.31], [6.811, 8.856, 10.07], [6.426, 0.781, 0.322], [9.466, 4.1, 2.54], [3.06, 9.505, 9.846], [1.577, 4.553, 1.638], [0.559, 5.597, 4.963]], "O": [[5.102, 9.011, 1.291], [3.093, 2.053, 0.297], [0.569, 2.427, 9.967], [10.776, 7.04, 2.306], [10.208, 4.936, 10.824], [6.919, 6.019, 9.906], [6.589, 3.543, 1.964], [3.879, 3.687, 6.62], [1.242, 3.104, 7.57], [6.037, 5.207, 4.654], [7.427, 2.101, 7.391], [3.111, 4.569, 9.365], [9.629, 3.088, 6.445], [0.925, 0.356, 8.349], [10.578, 10.181, 3.602], [8.756, 6.128, 7.643], [4.575, 0.731, 2.021], [0.683, 1.628, 2.17], [1.773, 7.018, 10.029], [6.912, 1.034, 3.405], [5.083, 9.883, 3.867], [4.887, 6.54, 7.864], [10.64, 9.272, 0.53], [4.284, 2.882, 2.976], [2.505, 6.181, 6.912], [2.123, 7.868, 4.088], [6.15, 4.451, 7.38], [7.234, 10.327, 5.679], [8.314, 9.987, 1.619], [3.581, 1.365, 8.345], [4.37, 0.37, 6.111], [5.233, 6.815, 2.466], [1.653, 8.611, 7.551], [4.428, 9.177, 7.735], [2.489, 9.708, 1.97], [9.138, 0.522, 9.185], [7.019, 7.916, 6.647], [0.971, 2.891, 4.855], [8.943, 2.123, 0.577], [8.964, 3.261, 8.941], [4.609, 4.662, 0.773], [8.343, 7.954, 3.802], [2.689, 7.156, 1.689], [6.024, 2.247, 5.384], [2.635, 0.923, 3.897], [6.064, 0.479, 8.528], [4.398, 6.835, 10.286], [8.529, 5.076, 5.316], [1.49, 10.53, 5.892], [4.598, 7.683, 5.127], [9.849, 0.571, 6.462], [8.074, 7.242, 1.183], [9.311, 1.924, 4.1]], "Zr": [[5.003, 4.784, 3.058], [2.021, 4.245, 5.958], [7.637, 7.533, 8.576], [4.712, 1.229, 4.147], [0.591, 0.845, 4.527], [5.533, 9.309, 5.95], [2.716, 10.539, 7.506], [8.612, 7.125, 5.568], [7.481, 1.843, 9.592], [10.5, 9.661, 7.45], [9.674, 8.823, 2.6], [5.087, 2.507, 0.839], [8.174, 2.42, 2.334], [6.115, 7.282, 0.613], [5.195, 10.136, 9.857], [2.422, 2.697, 9.233], [2.748, 5.553, 0.318], [5.272, 5.009, 9.294], [8.197, 4.259, 7.316], [6.373, 10.427, 2.043], [3.227, 7.564, 8.602], [7.953, 1.241, 5.545], [0.043, 3.206, 0.914], [5.313, 2.192, 7.336], [10.037, 3.974, 4.562]]}}, "run_times": ["melt and quench on the learned potential PET-MAD-S 1.6 (with VASP's single points, to correct its pressure), 6 runs (97 to 100 atoms): 6,239 to 11,391 s each on 4 vCPUs (AMD EPYC).", "r²SCAN+rVV10 relaxation in VASP, 6 runs (97 to 100 atoms): 355 to 1,494 s each on 16 vCPUs (AMD EPYC).", "r²SCAN response to a field in VASP, 4 runs (97 to 100 atoms): 1,178 to 2,354 s each on 16 vCPUs (AMD EPYC, Intel Xeon).", "r²SCAN+rVV10 force constants in VASP, 4 runs (97 to 100 atoms): 431 to 1,132 s each on 16 vCPUs (AMD EPYC, Intel Xeon).", "r²SCAN+rVV10 elastic constants in VASP, 6 runs (97 to 100 atoms): 771 to 1,853 s each on 16 vCPUs (AMD EPYC, Intel Xeon).", "HSE06 levels in VASP, 4 runs (97 to 100 atoms): 257 to 354 s each on 16 vCPUs (AMD EPYC).", "r²SCAN optical spectrum in VASP, 4 runs (97 to 100 atoms): 678 to 992 s each on 16 vCPUs (AMD EPYC, Intel Xeon)."]}